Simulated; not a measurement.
{"formula": "Ni13Pt3", "space_group": "Amm2", "property": "magnetic ground state among collinear orders", "method": {"name": "r²SCAN", "program": "dft", "known_error": "On metals of V to Ni other than oxides and halides in our tests, it told rightly whether a magnet has a net moment or is an antiferromagnet in 82 of 96, made strong magnets' net moments 14% too large on average, and gave moments to 13 of 22 that have no magnetic order. Its competing phases and elements may have used one too. Put on one zero, their energies agreed within 0.13 meV per atom in nine of ten, but about one magnetic run in fifty ended in another state."}, "notes": ["The moments are spins alone, and a site's is that within a sphere whose radius is about 0.4 of its atom's shortest bond.", "A label such as Ni1 counts that element's sites, in the structure's order.", "The values with spin–orbit coupling rest on a further run, with no atom moved and the spins started along c. All the others leave it out.", "Moments that are too large can reverse the polarisation's sign, as they do in iron.", "In our tests r²SCAN made most magnetic metals' net moments too large, a few by over half. A weak moment can be several times too large, and even a large one may not be real."], "caution": "Some of these results are doubtful; see the notes after them.", "structure": {"cell": {"a": 7.168, "b": 7.147, "c": 7.233}, "sites": [["Ni", "2a", 0, 0, 0], ["Ni", "2a", 0, 0, 0.4829], ["Ni", "2b", 0.5, 0, 0.4876], ["Ni", "4c", 0.2464, 0, 0.2478], ["Ni", "4d", 0, 0.2404, 0.2417], ["Ni", "4e", 0.5, 0.2472, 0.2486], ["Ni", "8f", 0.2437, 0.2488, 0.4915], ["Pt", "2b", 0.5, 0, 0.0054], ["Pt", "4c", 0.243, 0, 0.7376]], "relaxed_in": "r²SCAN", "starting_structure": "a calculated one from the Alexandria database"}, "values": {"magnetic_order": "ferromagnetic", "kind_of_order_is_decided_in_this_method": true, "net_moment_μB_per_formula_unit": 10.97, "magnetisation_T": 0.69, "site_moments_μB": {"Ni1": 0.9, "Ni2": 0.81, "Ni3": 0.91, "Ni4": 0.84, "Ni5": 0.88, "Ni6": 0.8, "Ni7": 0.83, "Pt1": 0.32, "Pt2": 0.34}, "spin_polarisation_at_fermi_level_percent": -76, "with_spin_orbit": {"sizes_of_spin_moments_μB": {"Ni": 0.88, "Pt": 0.36}, "net_spin_moment_μB_per_formula_unit": 11.49}, "without_it_on_the_same_k_points": {"sizes_of_spin_moments_μB": {"Ni": 0.88, "Pt": 0.36}, "net_spin_moment_μB_per_formula_unit": 11.57}, "list_of_orders": [{"order": "parallel spins", "energy_meV_per_magnetic_atom": 0}, {"order": "no moments", "energy_meV_per_magnetic_atom": 132}]}, "ground_state": {"method": "r²SCAN", "program": "dft", "energy_above_hull_meV_per_atom": 23}, "notes_on_the_results": {"notes": ["By their coarse meshes of k-points, the list's energies can be several meV off.", "The polarisation is averaged over about 0.1 eV, and is negative since it favours the minority spin.", "This is the lowest state found from 13 collinear starts. The list's distances and energies, per Ni, are from rougher runs with fewer k-points, on the structure relaxed from parallel spins. With the two compared states relaxed and with the full k-points, the best other state lies 123 meV per Ni higher."]}}